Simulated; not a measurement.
{"formula": "Y5P4Te", "space_group": "Immm", "property": "optical response and colour of a metal", "method": {"name": "r²SCAN", "program": "dft", "known_error": "In our tests on 21 metals, its reflectance near 633 nm missed the measured one by 4 percentage points in the median, but by 19 to 28 in copper, TiN and AuAl₂, and in an earlier test by 38 in VN."}, "notes": ["The spectrum is that of independent particles, without local fields or spin–orbit coupling. The free electrons' damping isn't calculated, but taken as 0.1 eV. The transitions between bands are smeared by 0.1 eV, and their lifetimes, which would smooth peaks and dips, are left out.", "A reflectance is a flat surface's at normal incidence, and the colour is that of its mirror reflection in daylight. They and ε are means over polarisations. The film is free-standing and has that mean ε, and the sunlight is AM1.5G. The sphere is far smaller than the wavelength, and a value for a range is a mean over photon energy.", "The lowest plasmon is taken as the first energy at which ε₁ rises through zero with an ε₂ under 2, or under 5 if that zero is sharp. The strongest peak of energy loss can lie far higher."], "structure": {"cell": {"a": 4.06, "b": 5.8, "c": 20.495}, "sites": [["Y", "2a", 0, 0, 0], ["Y", "4i", 0, 0, 0.1984], ["Y", "4i", 0, 0, 0.3864], ["P", "4j", 0.5, 0, 0.0998], ["P", "4j", 0.5, 0, 0.2962], ["Te", "2d", 0.5, 0, 0.5]], "relaxed_in": "r²SCAN", "starting_structure": "a calculated one from the Alexandria database"}, "values": {"unscreened_plasma_energy_of_free_electrons_eV": 3.2, "least_unscreened_plasma_energy_over_polarisations_eV": 2.53, "polarisation_of_plasmon_and_onset": "along b", "lowest_plasmon_eV": 1.1, "interband_onset_eV": null, "width_of_clear_window_above_plasmon_eV": 0.53, "reflectance_percent": {"450 nm": 35, "550 nm": 33, "633 nm": 32, "650 nm": 32}, "permittivity_at_633_nm": {"ε1": 10, "ε2": 6.3}, "interband_ε2": {"0.5 eV": 16, "0.75 eV": 3.9, "1 eV": 1.6, "1.25 eV": 0.96, "1.5 eV": 1.1, "2 eV": 6.3, "3 eV": 9.2, "5 eV": 9.1}, "colour_CIELAB": {"L*": 64, "a*": -1, "b*": -2, "C*": 3}, "sunlight_absorbed_by_an_opaque_piece_percent": 65, "daylight_through_a_10_nm_film_percent": 45, "width_of_hyperbolic_range_eV": 0.0, "absorption_of_a_small_sphere_in_water_um2_per_um3": {"400 to 700 nm": 9.7, "700 to 1350 nm": 9.0}, "mean_interband_ε2_from_800_to_2500_nm": 3.2}, "ground_state": {"method": "r²SCAN", "program": "dft", "energy_above_hull_meV_per_atom": 35, "magnetic_order": "none"}, "notes_on_the_results": {"notes": ["The free electrons' plasma energy is 3.20 eV (3.4 along a, 3.6 along b and 2.5 along c). The plasmon is given for light polarised along b, where the crystal conducts best. With the transitions between bands, the lowest plasmon lies at 1.10 eV, where that polarisation's ε₁ rises through zero and ε₂, with the free electrons' part, is 1.2. By axis, the lowest plasmons are: 1.10 eV along a, 1.10 eV along b and none under 8 eV (a zero at 1.09 eV is too damped) along c.", "Up to 8 eV, the mean ε₂ of the transitions between bands has a local peak of 9.3 at 3.1 eV. For light polarised along b, the ε₂ of the transitions between bands is already over 1 at 0.3 eV, the lowest energy that is looked at, so no onset is given. But it falls under 1 higher up. Counting only energies below 5 eV, it stays there longest from 0.53 eV, and that stretch ends at 1.62 eV. It stays under 1 from the plasmon up to 1.62 eV, which is a clear window of 0.53 eV.", "At 633 nm, depending on the polarisation, it reflects 31% along a, 32% along b and 34% along c, a contrast of 3 points.", "Between 0.5 and 5 eV, a small sphere of it in water absorbs with its most prominent peak at 0.97 eV, where its cross-section for each volume is 43 μm² per μm³ and ε is −3.3 + 1.6i for the polarisation that absorbs most. The sphere's plasmon needs ε₁ near −3.5 and a small ε₂.", "From 5.99 eV to 6.36 eV, ε₁ is negative for one polarisation and positive for another. But to count as hyperbolic it has to be larger in size than ε₂ in both, and no such range is 0.05 eV wide. Within that stretch it comes nearest at 6.16 eV, where ε is 0.65 + 8.4i along a, −0.55 + 7.9i along b and 0.82 + 8.0i along c."]}, "run_times": {"this_property": ["r²SCAN single point with independent-particle optics (10 atoms, 288 k-points, 144-point k-mesh for the optics, 140 bands, k·p interpolation between the k-points): 84 s on 4 vCPUs (AMD EPYC)."]}}